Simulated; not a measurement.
{"formula": "YPtCuGe2", "space_group": "I-4m2", "property": "Bader charges", "method": {"name": "r²SCAN, with Bader's analysis of the density", "program": "our DFT code", "known_error": "In our tests on over 100 crystals, our DFT code's and VASP's mean charges of an element differed by 0.01 e in the median, and by about 0.3 e at most, in perchlorates, where our DFT code's match a calculation with all the electrons."}, "notes": ["A Bader charge is not an oxidation state: in a salt it's usually smaller, and in an alloy it also counts how the atoms share the space.", "Our own script averages the atoms' charges, and gives any maximum of the density on a bond between two like atoms of a non-metal or metalloid to those atoms.", "Electrons between the atoms, as in an electride, count as an atom's unless the density has a maximum there.", "The values leave out spin–orbit coupling."], "values": {"mean_charges_e": {"Y": 1.75, "Pt": -1.14, "Cu": 0.01, "Ge": -0.31}, "mean_basin_volumes_Å3": {"Y": 15.7, "Pt": 22.4, "Cu": 13.5, "Ge": 18.1}}, "structure": {"cell": {"a": 4.125, "c": 10.308}, "sites": [["Y", "2a", 0, 0, 0], ["Pt", "2c", 0, 0.5, 0.25], ["Cu", "2d", 0, 0.5, 0.75], ["Ge", "4e", 0, 0, 0.3819]], "relaxed_in": "r²SCAN", "starting_structure": "a calculated one from the Alexandria database"}, "ground_state": {"method": "r²SCAN", "program": "our DFT code", "energy_above_hull_meV_per_atom": 18, "magnetic_order": "none"}, "run_times": {"this_property": ["Our DFT code, r²SCAN single point with Bader charges (5 atoms, 972 k-points): 23 s on 4 vCPUs (AMD EPYC)."]}}